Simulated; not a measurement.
{"material": "amorphous SiO₂/largely crystalline HfO₂ with an oxide layer of 50% Ba and 50% Ta", "family": "dipole layers between amorphous silica and largely crystalline hafnia", "design": {"dopant": "Ta", "codopant": "Ba", "share": 50}, "added_cations_1e14_per_cm2": {"Ba": 3.63, "Ta": 3.63}, "method": "Learned potentials made this structure. NEP89 quenched the two films, and PET-MAD relaxed them, and then, with every mass set to 25 u, melted the middle of the stack at 5000 K, held it at 3200 K for 4.5 ps, cooled it to 1400 K in 9 ps and then to 100 K, and relaxed it. r²SCAN at 500 eV (PAW, Γ point, dipole correction) then relaxed it for up to 12 steps, towards 0.12 eV/Å. Atoms tagged 0 stayed where the potentials put them, and those tagged 2 moved as one body. The undoped stacks' and crystalline oxides' values were calculated beforehand in the DFT code, with the same PAW files. A threshold shift is the vacuum step of a blank, which is the same stack with a layer of HfO₂, less this stack's.", "check_against_measurements": "This method missed its check: for six elements, differences between mean shifts were 0.32 V off, where 0.25 was allowed and predicting no change gives 0.44. That supports a large change's direction, and not its size. The other quantities are unchecked. No measured shift was compared for Ba.", "limits": "There is no silicon channel, gate metal or fixed charge, and the layer was put at the interface by hand. The potentials have no explicit long-range electrostatics. PET-MAD's energies favour large dipoles more than r²SCAN's do, so it probably exaggerates differences between layers. The slab's free faces can set its gap. The melt's height is fixed by an assumed volume for each oxide, which the added thickness mostly repeats.", "note": "This is one small glass. Its step scatters from glass to glass by 0.6 to 1.2 V, depending on the layer, so only the mean of many is a prediction. A state's shares are as the DFT code divides it among the atoms, and another division would give other shares.", "zero_of_the_shifts": "The blank only adds HfO₂ to HfO₂, which should shift nothing, yet its vacuum step lies 0.26 ± 0.05 V from that of the stack with no layer, for an unknown cause. So the zero of these shifts is unsure by about that much, and those from the blank were mostly more negative than the measured ones.", "threshold_shift_of_all_cells_V": {"mean": -0.731, "standard_error": 0.082, "cells": 128, "mean_from_the_stack_with_no_layer": -0.466}, "r2SCAN": {"vacuum_step_hafnia_less_silica_eV": -0.942, "slab_gap_eV": 4.24, "highest_filled_state_shares": {"O": 0.95, "Si": 0.04, "Hf": 0.0, "Ta": 0.0, "Ba": 0.01}, "lowest_empty_state_shares": {"O": 0.37, "Si": 0.01, "Hf": 0.12, "Ta": 0.47, "Ba": 0.02}, "threshold_shift_V": -0.702, "largest_force_left_eV_per_angstrom": 0.43, "dopants": {"Ba": {"effective_coordination_number": 4.46, "oxygen_bond_angstrom": 2.667, "share_of_its_oxygens_on_Si": 0.44, "share_of_its_oxygens_on_Hf": 0.28}, "Ta": {"effective_coordination_number": 4.4, "oxygen_bond_angstrom": 1.901, "share_of_its_oxygens_on_Si": 0.35, "share_of_its_oxygens_on_Hf": 0.29}}, "Si_O_Si_bridges": 42, "oxygens_on_one_Si": 12, "O_O_bonds": 0}, "structure_from_the_learned_potentials": {"cell_angstrom": [10.5, 10.5, 30.0], "elements": "O O O O O O Si Si Si O O O Si O Si Si Si Si O O O O O Si O O O Si O O Si O O O Si O O O Si O O Si O O O O O Si Si O Si O O O O O Si O O Si O Si O Si Si Si O O Si O O O O Hf Hf O Hf Hf O O Hf O O O Hf O O O O O O O Hf O Hf O O O O O Hf Hf O O O Hf Hf Hf O Hf O Hf O O O Hf O Hf O O O O O Hf O O O O O Hf O O Hf O Hf O O O Hf O O Hf Hf O Ta Ta O O O O O O O O Ta Ba Ba O O O Ba Ta Ba O O O", "tags": "1100110000001101000110000111010110110110110000010000101110000101010101111222211212222121212221212122212221121111211212122121111222121111111122121111111111111111111111", "positions_angstrom": [[0.723, 5.098, 12.651], [2.456, 6.966, 12.859], [2.245, 6.961, 6.105], [9.739, 0.756, 5.319], [8.816, 9.201, 10.42], [6.387, 9.784, 10.68], [4.377, 3.445, 6.887], [8.325, 4.834, 6.667], [2.793, 5.748, 7.034], [3.972, 4.904, 6.254], [1.731, 2.239, 8.957], [9.006, 8.667, 5.646], [7.383, 0.742, 17.081], [2.884, 9.53, 12.48], [6.05, 4.673, 8.895], [7.505, 8.751, 11.288], [5.438, 9.182, 6.723], [8.047, 7.608, 6.444], [8.058, 1.578, 7.09], [10.125, 1.068, 10.427], [3.841, 7.762, 10.77], [2.16, 9.079, 7.856], [0.265, 2.458, 6.895], [9.608, 6.411, 8.678], [4.755, 3.789, 8.447], [7.246, 7.129, 11.191], [6.007, 10.377, 17.182], [10.152, 10.004, 10.863], [3.973, 8.956, 6.048], [8.59, 4.891, 12.208], [6.451, 1.424, 6.967], [7.351, 1.529, 18.574], [2.872, 1.921, 16.109], [10.213, 9.863, 7.526], [10.044, 4.099, 12.148], [0.041, 3.565, 10.682], [1.187, 9.284, 5.448], [5.309, 5.899, 9.668], [9.36, 9.35, 13.611], [9.506, 5.06, 7.78], [9.382, 6.115, 10.211], [2.349, 5.402, 12.379], [5.422, 9.258, 8.366], [1.712, 4.614, 7.505], [3.032, 2.526, 6.773], [6.487, 8.022, 6.317], [5.645, 2.652, 6.255], [3.781, 6.392, 9.902], [9.346, 2.083, 6.229], [3.34, 6.514, 8.346], [2.411, 8.58, 6.32], [6.914, 4.845, 7.514], [5.317, 3.591, 16.454], [8.411, 7.38, 8.052], [0.865, 9.421, 9.989], [7.198, 4.507, 10.087], [0.813, 2.186, 10.331], [0.404, 7.352, 8.449], [8.251, 6.157, 5.73], [1.647, 2.975, 7.528], [6.047, 0.08, 6.164], [3.608, 8.029, 12.396], [5.942, 1.275, 8.5], [7.988, 5.694, 10.928], [10.173, 9.781, 5.905], [5.554, 10.446, 9.425], [8.738, 3.546, 5.746], [4.143, 0.396, 10.083], [0.667, 8.96, 8.47], [9.823, 8.28, 14.682], [10.429, 9.661, 12.4], [7.39, 1.545, 15.699], [0.41, 6.727, 18.813], [2.091, 4.565, 23.149], [9.088, 4.559, 23.155], [0.339, 0.424, 22.857], [0.344, 7.148, 24.25], [7.388, 8.118, 20.627], [5.514, 9.553, 20.998], [7.342, 5.674, 22.87], [9.191, 0.227, 19.297], [7.342, 0.425, 22.864], [5.593, 6.005, 24.681], [0.323, 3.145, 22.666], [3.84, 1.896, 24.25], [2.332, 4.598, 17.195], [2.089, 0.756, 24.667], [0.428, 1.472, 18.994], [5.588, 3.193, 24.635], [2.085, 9.546, 21.033], [2.099, 8.448, 24.613], [3.858, 8.398, 22.662], [0.335, 1.897, 24.249], [8.83, 10.479, 17.244], [3.849, 7.151, 24.25], [2.129, 4.294, 20.918], [9.095, 8.446, 24.627], [5.541, 7.072, 20.84], [2.095, 6.009, 24.673], [2.082, 3.195, 24.616], [5.594, 9.81, 23.146], [0.394, 8.106, 20.492], [9.091, 0.75, 24.675], [3.844, 0.425, 22.855], [5.599, 8.447, 24.625], [7.302, 2.975, 20.412], [5.589, 0.14, 19.229], [5.594, 4.56, 23.158], [0.492, 9.517, 18.953], [3.877, 2.93, 20.582], [4.001, 4.216, 19.047], [5.57, 5.704, 19.324], [5.586, 0.75, 24.673], [8.994, 1.785, 20.611], [7.2, 4.233, 18.851], [7.338, 1.897, 24.257], [5.589, 1.753, 20.506], [9.09, 9.81, 23.148], [3.61, 1.746, 18.724], [9.097, 6.003, 24.679], [3.848, 3.146, 22.669], [9.221, 7.017, 20.762], [3.846, 5.672, 22.865], [2.098, 0.358, 19.488], [8.988, 4.292, 20.93], [5.626, 4.28, 21.016], [0.283, 4.248, 19.068], [9.082, 3.194, 24.633], [7.336, 3.143, 22.672], [2.092, 9.814, 23.142], [9.811, 2.861, 13.148], [0.34, 5.671, 22.864], [3.801, 8.139, 20.545], [7.362, 9.585, 19.293], [0.292, 2.907, 20.514], [7.38, 6.729, 19.224], [8.248, 3.862, 15.225], [9.23, 9.54, 20.988], [2.073, 5.512, 19.213], [3.774, 9.633, 19.06], [0.338, 8.396, 22.664], [7.346, 7.15, 24.257], [9.121, 5.603, 19.213], [7.348, 8.395, 22.667], [9.066, 2.216, 14.83], [3.588, 3.148, 17.189], [8.68, 5.612, 17.162], [2.137, 1.774, 20.885], [3.76, 6.743, 19.025], [5.823, 6.136, 17.35], [6.62, 5.77, 14.94], [1.892, 1.817, 11.502], [4.611, 1.395, 12.778], [9.276, 0.313, 14.322], [3.37, 0.67, 11.753], [5.427, 3.657, 13.694], [0.708, 10.314, 16.154], [3.206, 4.426, 13.26], [4.911, 8.04, 13.271], [2.81, 5.387, 10.773], [6.302, 8.243, 15.258], [6.972, 4.914, 16.5], [0.193, 5.473, 15.587], [2.056, 6.995, 20.789], [10.452, 2.301, 15.937], [7.886, 9.046, 12.863]]}, "structure_after_r2SCAN": {"cell_angstrom": [10.5, 10.5, 30.0], "elements": "O O O O O O Si Si Si O O O Si O Si Si Si Si O O O O O Si O O O Si O O Si O O O Si O O O Si O O Si O O O O O Si Si O Si O O O O O Si O O Si O Si O Si Si Si O O Si O O O O Hf Hf O Hf Hf O O Hf O O O Hf O O O O O O O Hf O Hf O O O O O Hf Hf O O O Hf Hf Hf O Hf O Hf O O O Hf O Hf O O O O O Hf O O O O O Hf O O Hf O Hf O O O Hf O O Hf Hf O Ta Ta O O O O O O O O Ta Ba Ba O O O Ba Ta Ba O O O", "tags": "1100110000001101000110000111010110110110110000010000101110000101010101111222211212222121212221212122212221121111211212122121111222121111111122121111111111111111111111", "positions_angstrom": [[0.767, 5.219, 12.621], [2.533, 7.03, 12.865], [2.245, 6.961, 6.105], [9.739, 0.756, 5.319], [8.805, 9.225, 10.393], [6.377, 9.819, 10.669], [4.377, 3.445, 6.887], [8.325, 4.834, 6.667], [2.793, 5.748, 7.034], [3.972, 4.904, 6.254], [1.731, 2.239, 8.957], [9.006, 8.667, 5.646], [7.367, 1.345, 17.011], [2.906, 9.572, 12.453], [6.05, 4.673, 8.895], [7.497, 8.789, 11.271], [5.438, 9.182, 6.723], [8.047, 7.608, 6.444], [8.058, 1.578, 7.09], [10.11, 1.109, 10.343], [3.905, 7.802, 10.761], [2.16, 9.079, 7.856], [0.265, 2.458, 6.895], [9.608, 6.411, 8.678], [4.755, 3.789, 8.447], [7.259, 7.163, 11.204], [6.028, 10.965, 17.227], [10.126, 10.057, 10.818], [3.973, 8.956, 6.048], [8.612, 4.928, 12.21], [6.451, 1.424, 6.967], [7.384, 2.299, 18.383], [3.301, 3.117, 15.794], [10.213, 9.863, 7.526], [10.088, 4.194, 12.19], [0.039, 3.584, 10.74], [1.187, 9.284, 5.448], [5.32, 5.918, 9.644], [9.32, 9.525, 13.571], [9.506, 5.06, 7.78], [9.379, 6.132, 10.209], [2.399, 5.478, 12.349], [5.422, 9.258, 8.366], [1.712, 4.614, 7.505], [3.032, 2.526, 6.773], [6.487, 8.022, 6.317], [5.645, 2.652, 6.255], [3.802, 6.436, 9.893], [9.346, 2.083, 6.229], [3.34, 6.514, 8.346], [2.411, 8.58, 6.32], [6.914, 4.845, 7.514], [5.667, 4.175, 16.703], [8.411, 7.38, 8.052], [0.852, 9.433, 9.986], [7.206, 4.534, 10.082], [0.81, 2.216, 10.337], [0.404, 7.352, 8.449], [8.251, 6.157, 5.73], [1.647, 2.975, 7.528], [6.047, 0.08, 6.164], [3.67, 8.095, 12.381], [5.942, 1.275, 8.5], [7.986, 5.718, 10.938], [10.173, 9.781, 5.905], [5.534, 10.456, 9.42], [8.738, 3.546, 5.746], [4.135, 0.43, 10.076], [0.667, 8.96, 8.47], [9.743, 8.418, 14.627], [10.396, 9.833, 12.378], [7.367, 1.914, 15.502], [0.591, 7.659, 18.788], [2.253, 5.478, 23.137], [9.25, 5.472, 23.143], [0.501, 1.336, 22.845], [0.506, 8.061, 24.238], [7.571, 8.979, 20.616], [5.622, 10.468, 20.998], [7.504, 6.587, 22.858], [9.297, 1.134, 19.248], [7.504, 1.338, 22.852], [5.756, 6.918, 24.669], [0.486, 4.058, 22.654], [4.002, 2.808, 24.238], [2.582, 5.499, 17.227], [2.251, 1.668, 24.655], [0.522, 2.383, 19.036], [5.75, 4.106, 24.623], [2.209, 10.456, 21.01], [2.261, 9.361, 24.601], [4.02, 9.31, 22.65], [0.497, 2.81, 24.237], [8.858, 11.157, 17.208], [4.011, 8.063, 24.238], [2.285, 5.202, 20.908], [9.257, 9.359, 24.615], [5.733, 7.977, 20.759], [2.257, 6.922, 24.661], [2.245, 4.108, 24.604], [5.756, 10.723, 23.134], [0.553, 9.021, 20.499], [9.253, 1.663, 24.663], [4.006, 1.338, 22.843], [5.761, 9.36, 24.613], [7.437, 3.899, 20.489], [5.716, 1.012, 19.228], [5.756, 5.472, 23.146], [0.596, 10.411, 18.935], [4.02, 3.838, 20.589], [4.198, 5.128, 19.082], [5.776, 6.596, 19.231], [5.748, 1.663, 24.661], [9.069, 2.685, 20.551], [7.465, 5.092, 18.897], [7.5, 2.81, 24.245], [5.732, 2.68, 20.452], [9.252, 10.722, 23.136], [3.699, 2.633, 18.647], [9.259, 6.916, 24.667], [4.01, 4.059, 22.657], [9.386, 7.9, 20.757], [4.008, 6.585, 22.853], [2.201, 1.258, 19.449], [9.191, 5.192, 20.936], [5.802, 5.217, 21.014], [0.481, 5.146, 19.039], [9.244, 4.106, 24.621], [7.498, 4.056, 22.66], [2.254, 10.727, 23.13], [9.898, 3.054, 13.317], [0.503, 6.584, 22.852], [3.975, 9.041, 20.521], [7.5, 10.492, 19.365], [0.43, 3.816, 20.505], [7.585, 7.651, 19.123], [8.752, 4.001, 15.803], [9.409, 10.456, 20.961], [2.265, 6.429, 19.206], [3.882, 10.533, 19.063], [0.5, 9.309, 22.652], [7.509, 8.063, 24.245], [9.309, 6.482, 19.189], [7.51, 9.308, 22.655], [9.307, 2.326, 14.993], [3.843, 4.024, 17.231], [8.986, 6.323, 17.137], [2.3, 2.675, 20.85], [3.968, 7.658, 18.95], [6.116, 6.725, 17.229], [7.076, 5.963, 14.895], [1.866, 1.842, 11.514], [4.616, 1.441, 12.778], [9.202, 0.445, 14.343], [3.375, 0.724, 11.753], [5.338, 3.555, 14.066], [0.475, 9.95, 16.306], [3.272, 4.488, 13.182], [4.966, 8.154, 13.265], [2.794, 5.465, 10.736], [6.379, 8.486, 15.24], [7.37, 5.376, 16.565], [0.489, 5.423, 15.636], [2.242, 7.899, 20.753], [10.854, 2.121, 15.864], [7.865, 9.178, 12.824]]}, "run_times": ["melt and quench of 2 cells with the learned potential PET-MAD, 64 runs (166 atoms): 1,967 to 9,373 s each on 4 vCPUs (AMD EPYC, Intel Xeon).", "r²SCAN relaxation, 128 runs (166 atoms): 128 to 1,095 s each on 16 vCPUs (AMD EPYC, Intel Xeon).", "HSE06 single point, 4 runs (166 atoms): 546 to 1,048 s each on 16 vCPUs (AMD EPYC, Intel Xeon)."]}